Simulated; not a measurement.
{"material": "amorphous SiO₂/largely crystalline HfO₂ with an oxide layer of 75% Gd and 25% Zr", "family": "dipole layers between amorphous silica and largely crystalline hafnia", "design": {"dopant": "Zr", "codopant": "Gd", "share": 75}, "added_cations_1e14_per_cm2": {"Gd": 5.44, "Zr": 1.81}, "method": "Learned potentials made this structure. NEP89 quenched the two films, and PET-MAD relaxed them, and then, with every mass set to 25 u, melted the middle of the stack at 5000 K, held it at 3200 K for 4.5 ps, cooled it to 1400 K in 9 ps and then to 100 K, and relaxed it. r²SCAN in VASP at 420 eV (PAW, Γ point, dipole correction) then relaxed it for up to 12 steps, towards 0.12 eV/Å. Atoms tagged 0 stayed where the potentials put them, and those tagged 2 moved as one body. A threshold shift is the vacuum step of a blank, which is the same stack with a layer of HfO₂, less this stack's. The learned potential is poor for open 4f shells, so it melted Y in place of Gd, and only the DFT relaxation tells the two apart. There Gd is trivalent, with its 4f electrons held in the core, so their levels are left out of the gap. Our DFT code has no PAW file of Eu, Gd or Yb with 4f in the core, so VASP calculated these cells. The undoped ones are our DFT code's.", "check_against_measurements": "This method missed its check: for six elements, differences between mean shifts were 0.32 V off, where 0.25 was allowed and predicting no change gives 0.44. That supports a large change's direction, and not its size. The other quantities are unchecked. Measured with Gd alone, in other stacks: about −0.35 V from a cap of unknown dose, though +0.11 V without the gate's silicon overlayer (Caraveo-Frescas et al., Applied Physics Letters, 2012). No measured shift was compared for Zr.", "limits": "There is no silicon channel, gate metal or fixed charge, and the layer was put at the interface by hand. The potentials have no explicit long-range electrostatics. PET-MAD's energies favour large dipoles more than r²SCAN's do, so it probably exaggerates differences between layers. The slab's free faces can set its gap. The melt's height is fixed by an assumed volume for each oxide, which the added thickness mostly repeats.", "note": "This is one small glass. Its step scatters from glass to glass by 0.6 to 1.2 V, depending on the layer, so only the mean of many is a prediction. A state's shares are of its weight inside VASP's PAW spheres, and another division would give other shares.", "zero_of_the_shifts": "The blank only adds HfO₂ to HfO₂, which should shift nothing, yet its vacuum step lies 0.26 ± 0.05 V from that of the stack with no layer, for an unknown cause. So the zero of these shifts is unsure by about that much, and those from the blank were mostly more negative than the measured ones. This layer's mean shift is negative from the blank and positive from the stack with no layer, so the calculation doesn't show which way it moves a threshold.", "threshold_shift_of_all_cells_V": {"mean": -0.244, "standard_error": 0.07, "cells": 128, "mean_from_the_stack_with_no_layer": 0.021}, "r2SCAN": {"vacuum_step_hafnia_less_silica_eV": -2.053, "slab_gap_eV": 3.755, "highest_filled_state_shares": {"O": 0.91, "Si": 0.01, "Hf": 0.01, "Gd": 0.07, "Zr": 0.0}, "lowest_empty_state_shares": {"O": 0.14, "Si": 0.0, "Hf": 0.86, "Gd": 0.0, "Zr": 0.0}, "threshold_shift_V": 0.054, "largest_force_left_eV_per_angstrom": 0.143, "dopants": {"Gd": {"effective_coordination_number": 5.59, "oxygen_bond_angstrom": 2.269, "share_of_its_oxygens_on_Si": 0.3, "share_of_its_oxygens_on_Hf": 0.63}, "Zr": {"effective_coordination_number": 4.44, "oxygen_bond_angstrom": 2.023, "share_of_its_oxygens_on_Si": 0.5, "share_of_its_oxygens_on_Hf": 0.25}}, "Si_O_Si_bridges": 43, "oxygens_on_one_Si": 10, "O_O_bonds": 0}, "HSE06_on_that_structure": {"slab_gap_eV": 4.891}, "structure_from_the_learned_potentials": {"cell_angstrom": [10.5, 10.5, 29.0], "elements": "O O O O Si O O Si O O O Si O O Si O O Si O O O O O O O O O O Si O Si O Si O O Si O Si O O O O Si O Si O O Si O O Si Si Si O O Si O O O O O Si Si O Si Si O Si Si Si O O O O O O O O O O O Hf Hf O Hf Hf O O O O O O O O O O O O O Hf O Hf O Hf O O O Hf O O O O Hf O O O O O Hf O Hf O Hf Hf Hf Hf Hf Hf Hf Hf O O O Hf Hf O O Hf O O O Hf O Hf O O Gd Zr Zr Gd Gd O Gd O Gd Gd O O O O O O O O O", "tags": "101111010100111100110011010010011000100010010101010101110000000101001001112111112221212111222121222222121211122211112212112111112122122222221112111111111111111111111", "positions_angstrom": [[1.287, 2.271, 9.428], [8.316, 8.392, 5.322], [3.247, 5.603, 12.375], [2.362, 0.591, 11.866], [0.145, 2.909, 10.405], [0.388, 4.204, 11.421], [6.318, 6.711, 5.143], [3.746, 1.545, 11.689], [1.421, 1.264, 5.397], [6.229, 10.021, 10.361], [6.534, 1.057, 5.822], [5.37, 5.598, 5.835], [3.724, 9.612, 9.931], [4.131, 5.216, 9.645], [7.489, 9.325, 11.138], [10.38, 1.628, 11.355], [9.181, 1.003, 5.463], [1.27, 0.757, 8.694], [8.142, 10.491, 12.118], [6.753, 3.094, 13.406], [0.269, 9.429, 5.598], [5.67, 9.144, 5.63], [10.298, 6.556, 12.527], [3.153, 7.466, 8.796], [2.613, 5.385, 7.438], [5.763, 4.915, 11.712], [7.86, 4.992, 7.999], [8.038, 2.604, 7.18], [4.452, 5.687, 11.207], [3.978, 0.631, 5.598], [2.709, 4.539, 6.054], [9.369, 5.983, 10.103], [3.385, 8.095, 10.273], [3.137, 3.019, 6.351], [5.168, 0.045, 7.895], [8.206, 8.943, 8.222], [0.968, 10.19, 9.849], [0.126, 0.5, 5.981], [1.202, 4.577, 5.462], [2.591, 0.856, 7.767], [3.236, 3.027, 11.965], [9.595, 8.329, 7.644], [6.825, 8.054, 5.904], [4.623, 7.31, 11.001], [2.78, 1.459, 6.266], [4.494, 1.441, 10.25], [8.992, 4.563, 5.66], [9.722, 5.373, 11.575], [10.44, 6.802, 5.669], [4.491, 0.957, 13.023], [10.389, 5.257, 6.142], [0.838, 0.307, 11.356], [3.793, 6.082, 8.279], [0.184, 9.893, 12.49], [9.398, 3.466, 9.532], [9.278, 10.368, 13.284], [3.939, 5.173, 5.166], [8.042, 10.459, 7.657], [7.034, 8.044, 7.533], [0.086, 0.824, 7.593], [4.993, 6.322, 7.236], [9.786, 8.22, 6.028], [7.77, 4.099, 6.65], [8.393, 8.954, 9.812], [9.235, 4.966, 8.869], [4.966, 0.044, 9.525], [6.305, 4.276, 5.991], [5.329, 0.082, 6.272], [6.811, 4.613, 12.942], [7.97, 1.132, 6.545], [10.423, 5.112, 7.777], [2.138, 7.968, 11.281], [6.698, 5.715, 14.096], [10.079, 1.825, 18.205], [5.737, 7.065, 23.803], [4.57, 7.068, 20.102], [7.436, 2.264, 18.56], [1.825, 7.089, 19.692], [9.946, 3.594, 16.384], [4.863, 3.556, 20.153], [8.499, 1.814, 22.04], [1.779, 8.81, 23.429], [4.366, 0.062, 22.33], [4.623, 1.832, 18.126], [9.613, 3.564, 22.33], [0.549, 5.562, 16.297], [5.778, 5.308, 21.847], [2.144, 2.043, 17.938], [9.813, 7.027, 20.254], [4.188, 0.406, 15.741], [8.179, 7.06, 23.855], [2.927, 0.061, 23.853], [3.25, 5.312, 22.041], [9.864, 3.657, 20.077], [0.486, 7.063, 23.801], [1.973, 4.936, 17.922], [5.737, 3.561, 23.804], [0.529, 8.81, 21.844], [2.927, 3.561, 23.857], [1.779, 5.311, 23.429], [8.178, 0.061, 23.853], [7.031, 8.81, 23.43], [1.645, 2.16, 14.513], [1.779, 1.809, 23.429], [1.544, 5.344, 14.498], [0.527, 5.312, 21.843], [7.004, 10.476, 19.876], [0.678, 8.777, 19.779], [7.055, 7.116, 20.111], [3.25, 1.813, 22.04], [8.501, 8.811, 22.04], [8.499, 5.312, 22.039], [8.456, 7.045, 18.696], [9.373, 0.146, 16.416], [4.59, 5.216, 18.16], [9.99, 0.054, 20.212], [8.178, 3.563, 23.856], [5.777, 1.803, 21.847], [5.84, 5.466, 19.739], [0.527, 1.802, 21.845], [3.393, 3.541, 18.548], [4.557, 0.077, 20.23], [7.03, 1.81, 23.431], [5.782, 8.848, 19.618], [3.295, 0.291, 17.532], [0.817, 5.281, 19.729], [0.919, 1.664, 19.645], [8.923, 3.595, 18.249], [4.364, 3.563, 22.333], [5.854, 1.616, 19.746], [2.927, 7.061, 23.854], [5.778, 8.809, 21.846], [9.918, 8.597, 18.22], [9.616, 0.062, 22.328], [7.03, 5.311, 23.431], [3.25, 8.811, 22.04], [0.487, 3.563, 23.799], [4.365, 7.063, 22.33], [5.737, 0.062, 23.802], [0.486, 0.062, 23.801], [4.265, 9.018, 18.09], [0.073, 1.644, 15.87], [2.018, 3.518, 20.053], [9.616, 7.062, 22.328], [1.545, 7.26, 16.754], [9.972, 5.529, 18.183], [8.597, 0.04, 18.394], [2.674, 3.767, 13.756], [1.753, 6.996, 12.974], [5.548, 1.949, 14.662], [8.285, 7.081, 13.713], [1.854, 10.323, 19.201], [2.643, 0.081, 14.231], [9.609, 1.204, 14.126], [3.271, 7.004, 18.056], [0.065, 8.781, 15.958], [8.366, 4.942, 12.334], [4.163, 3.492, 14.906], [7.334, 8.041, 12.049], [9.064, 9.083, 14.25], [1.889, 8.467, 14.226], [1.564, 0.042, 16.227], [9.603, 6.737, 15.657], [7.484, 5.132, 18.546], [7.24, 8.577, 18.102]]}, "structure_after_r2SCAN": {"cell_angstrom": [10.5, 10.5, 29.0], "elements": "O O O O Si O O Si O O O Si O O Si O O Si O O O O O O O O O O Si O Si O Si O O Si O Si O O O O Si O Si O O Si O O Si Si Si O O Si O O O O O Si Si O Si Si O Si Si Si O O O O O O O O O O O Hf Hf O Hf Hf O O O O O O O O O O O O O Hf O Hf O Hf O O O Hf O O O O Hf O O O O O Hf O Hf O Hf Hf Hf Hf Hf Hf Hf Hf O O O Hf Hf O O Hf O O O Hf O Hf O O Gd Zr Zr Gd Gd O Gd O Gd Gd O O O O O O O O O", "tags": "101111010100111100110011010010011000100010010101010101110000000101001001112111112221212111222121222222121211122211112212112111112122122222221112111111111111111111111", "positions_angstrom": [[1.289, 2.283, 9.414], [8.316, 8.392, 5.322], [3.305, 5.645, 12.372], [2.419, 0.676, 11.79], [0.157, 2.935, 10.393], [0.402, 4.249, 11.391], [6.318, 6.711, 5.143], [3.792, 1.64, 11.627], [1.421, 1.264, 5.397], [6.251, 10.123, 10.362], [6.534, 1.057, 5.822], [5.37, 5.598, 5.835], [3.76, 9.649, 9.945], [4.125, 5.23, 9.648], [7.481, 9.373, 11.118], [10.411, 1.663, 11.356], [9.181, 1.003, 5.463], [1.27, 0.757, 8.694], [8.237, 10.526, 12.025], [6.758, 3.093, 13.361], [0.269, 9.429, 5.598], [5.67, 9.144, 5.63], [10.288, 6.6, 12.49], [3.176, 7.491, 8.765], [2.613, 5.385, 7.438], [5.798, 4.942, 11.677], [7.86, 4.992, 7.999], [8.038, 2.604, 7.18], [4.486, 5.717, 11.186], [3.978, 0.631, 5.598], [2.709, 4.539, 6.054], [9.336, 5.997, 10.094], [3.416, 8.124, 10.234], [3.137, 3.019, 6.351], [5.168, 0.045, 7.895], [8.206, 8.943, 8.222], [0.974, 10.196, 9.855], [0.126, 0.5, 5.981], [1.202, 4.577, 5.462], [2.591, 0.856, 7.767], [3.263, 3.118, 11.892], [9.595, 8.329, 7.644], [6.825, 8.054, 5.904], [4.656, 7.337, 10.956], [2.78, 1.459, 6.266], [4.508, 1.514, 10.181], [8.992, 4.563, 5.66], [9.717, 5.399, 11.559], [10.44, 6.802, 5.669], [4.543, 1.074, 12.966], [10.389, 5.257, 6.142], [0.887, 0.358, 11.342], [3.793, 6.082, 8.279], [0.29, 9.962, 12.528], [9.392, 3.471, 9.541], [9.323, 10.43, 13.228], [3.939, 5.173, 5.166], [8.042, 10.459, 7.657], [7.034, 8.044, 7.533], [0.086, 0.824, 7.593], [4.993, 6.322, 7.236], [9.786, 8.22, 6.028], [7.77, 4.099, 6.65], [8.359, 8.919, 9.812], [9.235, 4.966, 8.869], [4.984, 0.096, 9.51], [6.305, 4.276, 5.991], [5.329, 0.082, 6.272], [6.817, 4.615, 12.921], [7.97, 1.132, 6.545], [10.423, 5.112, 7.777], [2.165, 7.986, 11.239], [6.674, 5.699, 14.095], [10.207, 1.858, 18.041], [5.867, 7.062, 23.587], [4.686, 7.053, 19.907], [7.544, 2.278, 18.429], [1.928, 7.067, 19.462], [9.995, 3.612, 16.241], [4.961, 3.546, 19.947], [8.63, 1.811, 21.825], [1.91, 8.808, 23.213], [4.496, 0.059, 22.114], [4.752, 1.834, 17.884], [9.743, 3.561, 22.114], [0.566, 5.56, 16.174], [5.908, 5.306, 21.631], [2.266, 2.017, 17.797], [9.915, 7.039, 20.057], [4.266, 0.295, 15.618], [8.309, 7.057, 23.639], [3.057, 0.059, 23.638], [3.381, 5.309, 21.826], [9.98, 3.648, 19.913], [0.616, 7.061, 23.585], [2.057, 4.888, 17.708], [5.867, 3.558, 23.589], [0.659, 8.807, 21.628], [3.058, 3.558, 23.641], [1.909, 5.308, 23.213], [8.308, 0.058, 23.638], [7.162, 8.808, 23.215], [1.704, 2.173, 14.407], [1.91, 1.806, 23.214], [1.534, 5.326, 14.385], [0.658, 5.309, 21.627], [7.053, 10.47, 19.699], [0.788, 8.748, 19.585], [7.158, 7.11, 19.887], [3.38, 1.81, 21.825], [8.632, 8.808, 21.824], [8.629, 5.31, 21.823], [8.568, 7.036, 18.488], [9.462, 0.188, 16.271], [4.708, 5.19, 17.97], [10.126, 0.051, 20.029], [8.308, 3.56, 23.641], [5.908, 1.801, 21.631], [5.948, 5.462, 19.535], [0.657, 1.8, 21.629], [3.504, 3.534, 18.329], [4.625, 0.102, 20.013], [7.16, 1.807, 23.215], [5.889, 8.831, 19.407], [3.393, 0.28, 17.399], [0.952, 5.259, 19.545], [1.039, 1.654, 19.463], [9.02, 3.597, 18.102], [4.495, 3.56, 22.118], [5.933, 1.616, 19.542], [3.058, 7.058, 23.639], [5.908, 8.806, 21.631], [10.004, 8.596, 18.059], [9.746, 0.06, 22.112], [7.16, 5.308, 23.216], [3.38, 8.809, 21.824], [0.617, 3.561, 23.583], [4.495, 7.061, 22.114], [5.868, 0.06, 23.587], [0.616, 0.059, 23.585], [4.382, 9.012, 17.925], [0.15, 1.678, 15.738], [2.143, 3.523, 19.854], [9.746, 7.059, 22.112], [1.588, 7.224, 16.6], [10.076, 5.502, 18.057], [8.692, 0.051, 18.254], [2.732, 3.788, 13.717], [1.766, 6.984, 12.901], [5.603, 1.953, 14.717], [8.251, 7.115, 13.682], [1.944, 10.291, 19.005], [2.713, 0.04, 14.091], [9.628, 1.297, 14.031], [3.395, 6.991, 17.792], [0.138, 8.803, 15.822], [8.375, 4.965, 12.342], [4.173, 3.506, 14.956], [7.222, 8.134, 12.077], [9.065, 9.14, 14.173], [1.95, 8.425, 14.171], [1.642, 0.079, 16.106], [9.568, 6.736, 15.657], [7.595, 5.126, 18.369], [7.335, 8.566, 17.909]]}, "run_times": ["melt and quench of 2 cells with the learned potential PET-MAD, 64 runs (165 atoms): 2,067 to 12,737 s each on 4 vCPUs (AMD EPYC, Intel Xeon).", "r²SCAN relaxation in VASP, 128 runs (165 atoms): 1,001 to 4,158 s each on 16 vCPUs (AMD EPYC, Intel Xeon).", "HSE06 single point in VASP, 4 runs (165 atoms): 1,374 to 1,859 s each on 16 vCPUs (AMD EPYC, Intel Xeon)."]}